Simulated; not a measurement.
{"formula": "MoNi4Pd", "space_group": "F-43m", "property": "Bader charges", "method": {"name": "r²SCAN, with Bader's analysis of the density", "program": "our DFT code", "known_error": "In our tests on over 100 crystals, our DFT code's and VASP's mean charges of an element differed by 0.01 e in the median, and by about 0.3 e at most, in perchlorates, where our DFT code's match a calculation with all the electrons."}, "notes": ["A Bader charge is not an oxidation state: in a salt it's usually smaller, and in an alloy it also counts how the atoms share the space.", "Our own script averages the atoms' charges, and gives any maximum of the density on a bond between two like atoms of a non-metal or metalloid to those atoms.", "Electrons between the atoms, as in an electride, count as an atom's unless the density has a maximum there."], "caution": "The crystal's structure or ground state is in some doubt; see the notes after the results.", "values": {"mean_charges_e": {"Mo": 0.95, "Ni": -0.14, "Pd": -0.38}, "mean_basin_volumes_Å3": {"Mo": 13.7, "Ni": 10.5, "Pd": 15.2}}, "structure": {"cell": {"a": 6.574}, "sites": [["Mo", "4a", 0, 0, 0], ["Ni", "16e", 0.625, 0.625, 0.625], ["Pd", "4c", 0.25, 0.25, 0.25]], "relaxed_in": "r²SCAN", "starting_structure": "a calculated one from the Alexandria database"}, "ground_state": {"method": "r²SCAN", "program": "our DFT code", "energy_above_hull_meV_per_atom": 24, "magnetic_order": "ferromagnetic", "kind_of_order_is_decided_in_this_method": false}, "notes_on_the_results": {"notes": ["The remaining notes are on the crystal's structure and ground state.", "The magnetic order is undecided, since the lowest states are too close to rank with confidence. DFT often gives a metal weak moments that the real one lacks, so this one's may not be real."]}, "run_times": {"this_property": ["Our DFT code, r²SCAN single point with Bader charges (6 atoms, 12×12×12 k-mesh, spin-polarised): 47 s on 4 vCPUs (AMD EPYC)."]}}